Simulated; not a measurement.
{"formula": "Ti4Ni2Pd3", "space_group": "C2/m", "property": "a calculation that gave no result", "of": {"calculation": "magnetocrystalline anisotropy", "settings": {"functional": "r2SCAN", "self-consistent": false}}, "method": {"name": "magnetocrystalline anisotropy, for the crystal as relaxed in r²SCAN", "program": "dft"}, "notes": ["The remaining notes are on the crystal's structure and ground state.", "r²SCAN can give a metal moments that are too large, or that the real one lacks, and can choose the wrong order."], "caution": "The crystal's structure or ground state is in some doubt; see the notes after the results.", "structure": {"cell": {"a": 8.591, "b": 3.754, "c": 8.32, "beta": 104.58}, "sites": [["Ti", "4i", 0.0244, 0, 0.333], ["Ti", "4i", 0.3301, 0, 0.114], ["Ni", "4i", 0.3337, 0, 0.7882], ["Pd", "2a", 0, 0, 0], ["Pd", "4i", 0.3367, 0, 0.4365]], "relaxed_in": "r²SCAN", "starting_structure": "a calculated one from the Alexandria database"}, "ground_state": {"method": "r²SCAN", "program": "dft", "energy_above_hull_meV_per_atom": 81, "magnetic_order": "ferromagnetic", "kind_of_order_is_decided_in_this_method": false}, "notes_on_the_results": {"notes": ["The anisotropy is not settled, since the spins' response to spin–orbit coupling could not be solved.", "The remaining notes are on the crystal's structure and ground state.", "The magnetic order is undecided, since the lowest states are too close to rank with confidence."]}, "run_times": {"this_calculation": ["r²SCAN single point with force-theorem magnetic anisotropy, stopped by an error (9 atoms, 300 k-points, spin-polarised): 69 s on 16 vCPUs (Intel Xeon)."]}}